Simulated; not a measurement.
{"formula": "Ca6Mg3Zn", "space_group": "P2_1/m", "property": "Bader charges", "method": {"name": "r²SCAN, with Bader's analysis of the density", "program": "our DFT code", "known_error": "In our tests on over 100 crystals, our DFT code's and VASP's mean charges of an element differed by 0.01 e in the median, and by about 0.3 e at most, in perchlorates, where our DFT code's match a calculation with all the electrons."}, "notes": ["Sites are numbered by element in the order of the structure's list, and are given only where an element's atoms differ by 0.05 e or more.", "A Bader charge is not an oxidation state: in a salt it's usually smaller, and in an alloy it also counts how the atoms share the space.", "Our own script averages the atoms' charges, and gives any maximum of the density on a bond between two like atoms of a non-metal or metalloid to those atoms.", "Electrons between the atoms, as in an electride, count as an atom's unless the density has a maximum there."], "structure": {"cell": {"a": 9.577, "b": 5.646, "c": 12.761, "beta": 111.28}, "sites": [["Ca", "2e", 0.0089, 0.25, 0.4151], ["Ca", "2e", 0.267, 0.25, -0.0002], ["Ca", "2e", 0.3634, 0.25, 0.345], ["Ca", "2e", 0.3829, 0.25, 0.6479], ["Ca", "2e", 0.6468, 0.25, 0.1695], ["Ca", "2e", 0.821, 0.25, 0.8467], ["Mg", "2e", 0.0767, 0.25, 0.7257], ["Mg", "2e", 0.7395, 0.25, 0.5395], ["Mg", "2e", 0.9765, 0.25, 0.1362], ["Zn", "2e", 0.5399, 0.25, 0.9094]], "relaxed_in": "r²SCAN", "starting_structure": "a calculated one from the Alexandria database"}, "values": {"mean_charges_e": {"Ca": 1.15, "Mg": -1.57, "Zn": -2.21}, "charges_of_unlike_sites_e": {"Ca1": 1.14, "Ca2": 1.22, "Ca3": 1.06, "Ca4": 1.13, "Ca5": 1.2, "Ca6": 1.16, "Mg1": -1.34, "Mg2": -1.96, "Mg3": -1.4}, "mean_basin_volumes_Å3": {"Ca": 19.7, "Mg": 51.0, "Zn": 50.4}}, "ground_state": {"method": "r²SCAN", "program": "our DFT code", "energy_above_hull_meV_per_atom": 40, "magnetic_order": "none"}, "run_times": {"this_property": ["Our DFT code, r²SCAN single point with Bader charges (20 atoms, 144 k-points): 24 s on 16 vCPUs (AMD EPYC)."]}}